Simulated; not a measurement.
{"formula": "Zr11Co4Zn9", "space_group": "Cmmm", "property": "orbital make-up of the electronic states", "method": {"name": "r²SCAN, with Löwdin's projections of the states", "program": "our DFT code", "known_error": "In our tests on 61 crystals, our DFT code and VASP agreed within 0.05 eV on a centre and 1 point on a share nine times in ten, but another choice of orbitals often changes a share by 10 to 60% of itself, and typically moves a centre by 0.1 eV, or by 0.3 for an early metal's d and 0.7 for a metal's p."}, "notes": ["Our DFT code projects the states on free atoms' orbitals, made orthogonal by Löwdin's method, and our own script averages over energy, so counts and shares are approximate.", "A shell's centre is the mean energy of the middle 80% of its filled states, over all its element's atoms, and its marks are the means around their 10% and 90% points. Its count includes its share of the bonds, so a formally empty shell has one too.", "In our tests against measurement (in arXiv:1505.05245 and arXiv:2007.11150), r²SCAN put the d states of Zn and Cd 1.6 to 3.2 eV too high.", "Energies are from the Fermi level, and states are counted down to −12 eV, or −17 for Zr 4d and Zn 3d. A shell may have gaps between its marks, so its centre is a mean and needn't be a level. Weight in a distant band can pull a mark far out, and the centre too.", "Densities of states are of both spins, and are converged to about 5%, except beside narrow peaks and in dips. Those at the Fermi level are averaged over about 0.1 eV, so beside a steep edge they take in its tail.", "The rest of the states lies in shells that aren't named, such as most elements' outer s, or in no orbital, as between the atoms. Most metals' empty p shells aren't projected on, so their neighbours' counts and shares take in part of that weight.", "The remaining notes are on the crystal's structure and ground state.", "r²SCAN puts the magnetic metals Cr, Fe and Co too low in energy beside many of their compounds, so one that has been made can seem unstable, most of all where that element is among its competing phases.", "r²SCAN can give a metal moments that are too large, or that the real one lacks, and can choose the wrong order."], "values": {"filled_shells": {"Zr 4d": {"electrons_per_atom": 3.4, "centre_eV": -1.94, "lower_mark_eV": -4.7, "upper_mark_eV": -0.4}, "Co 3d": {"electrons_per_atom": 7.9, "centre_eV": -1.98, "lower_mark_eV": -3.0, "upper_mark_eV": -0.9}, "Zn 3d": {"electrons_per_atom": 9.9, "centre_eV": -7.17, "lower_mark_eV": -7.4, "upper_mark_eV": -7.0}}, "states_at_the_fermi_level_per_eV_per_atom": 0.55, "mean_states_per_eV_per_atom_in_ranges_from_the_fermi_level": {"−1.5 to 0 eV": 0.82, "−0.3 to 0 eV": 0.63, "0 to 0.3 eV": 0.51, "0 to 1.5 eV": 0.63}, "shares_at_the_fermi_level_percent": {"Zr 4d": 59, "Co 3d": 16, "Zn 3d": 1, "the rest": 24}, "states_at_the_fermi_level_per_eV_per_atom_of_its_element": {"Zr 4d": 0.72, "Co 3d": 0.53, "Zn 3d": 0.012}}, "structure": {"cell": {"a": 13.062, "b": 19.716, "c": 3.235}, "sites": [["Zr", "2a", 0, 0, 0], ["Zr", "4g", 0.3058, 0, 0], ["Zr", "4i", 0, 0.1623, 0], ["Zr", "4i", 0, 0.3707, 0], ["Zr", "8p", 0.241, 0.1694, 0], ["Co", "8q", 0.153, 0.3982, 0.5], ["Zn", "2c", 0.5, 0, 0.5], ["Zn", "8q", 0.1031, 0.2646, 0.5], ["Zn", "8q", 0.146, 0.0689, 0.5]], "relaxed_in": "r²SCAN", "starting_structure": "a calculated one from the Alexandria database"}, "ground_state": {"method": "r²SCAN", "program": "our DFT code", "energy_above_hull_meV_per_atom": 8, "magnetic_order": "ferromagnetic"}, "notes_on_the_results": {"notes": ["Within 1.5 eV of the Fermi level the density of states, per eV and atom and averaged over about 0.1 eV, is highest (1.00) at the lower end of that range. Within 1.5 eV of the Fermi level it is lowest (0.50) at +0.80 eV."]}, "run_times": {"this_property": ["Our DFT code, r²SCAN single point with density of states (24 atoms, 176 k-points, 720-point k-mesh for the density of states, spin-polarised): 8.2 min on 32 vCPUs (Intel Xeon).", "Our DFT code, r²SCAN single point with density of states, 2 runs (24 atoms, 720-point k-mesh for the density of states, spin-polarised): 7.2 min (176 k-points) and 16 min (425 k-points) on 16 vCPUs (Intel Xeon).", "Together these used 10 vCPU-hours."]}}